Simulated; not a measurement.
{"formula": "VGa3", "space_group": "I4/mmm", "property": "Bader charges", "method": {"name": "r²SCAN, with Bader's analysis of the density", "program": "our DFT code", "known_error": "In our tests on over 100 crystals, our DFT code's and VASP's mean charges of an element differed by 0.01 e in the median, and by about 0.3 e at most, in perchlorates, where our DFT code's match a calculation with all the electrons."}, "notes": ["A Bader charge is not an oxidation state: in a salt it's usually smaller, and in an alloy it also counts how the atoms share the space.", "Our own script averages the atoms' charges, and gives any maximum of the density on a bond between two like atoms of a non-metal or metalloid to those atoms.", "Electrons between the atoms, as in an electride, count as an atom's unless the density has a maximum there."], "caution": "The crystal's structure or ground state is in some doubt; see the notes after the results.", "structure": {"cell": {"a": 3.699, "c": 8.411}, "sites": [["V", "2a", 0, 0, 0], ["Ga", "2b", 0, 0, 0.5], ["Ga", "4d", 0, 0.5, 0.25]], "relaxed_in": "r²SCAN", "starting_structure": "a calculated one from the Alexandria database"}, "values": {"mean_charges_e": {"V": 0.77, "Ga": -0.26}, "mean_basin_volumes_Å3": {"V": 11.6, "Ga": 15.3}}, "ground_state": {"method": "r²SCAN", "program": "our DFT code", "energy_above_hull_meV_per_atom": 74, "magnetic_order": "none"}, "notes_on_the_results": {"notes": ["The remaining notes are on the crystal's structure and ground state.", "The ground state's bands, in r²SCAN, touch or overlap only slightly, and that functional can close a real gap."]}, "run_times": {"this_property": ["Our DFT code, r²SCAN single point with Bader charges (4 atoms, 3,888 k-points): 18 s on 4 vCPUs (AMD EPYC)."]}}